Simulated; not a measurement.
{"formula": "C13H11ClN2OPt", "space_group": "P-1", "property": "Bader charges", "method": {"name": "r²SCAN+rVV10, with Bader's analysis of the density", "program": "our DFT code", "known_error": "In our tests on over 100 crystals, our DFT code's and VASP's mean charges of an element differed by 0.01 e in the median, and by about 0.3 e at most, in perchlorates, where our DFT code's match a calculation with all the electrons."}, "notes": ["Sites are numbered by element in the order of the structure's list, and are given only where an element's atoms differ by 0.05 e or more.", "A Bader charge is not an oxidation state: in a salt it's usually smaller, and in an alloy it also counts how the atoms share the space.", "Our own script averages the atoms' charges, and gives any maximum of the density on a bond between two like atoms of a non-metal or metalloid to those atoms.", "The values leave out spin–orbit coupling."], "caution": "The crystal's structure or ground state is in some doubt; see the notes after the results.", "values": {"mean_charges_e": {"N": -1.25, "H": 0.07, "Pt": 0.83, "C": 0.2, "O": -1.12, "Cl": -0.57}, "charges_of_unlike_sites_e": {"H1": 0.14, "H2": 0.09, "H3": 0.08, "H4": 0.09, "H5": 0.11, "H6": 0.03, "H7": 0.01, "H8": 0.05, "H9": 0.06, "H10": 0.04, "H11": 0.1, "C1": 0.01, "C2": 0.53, "C3": 0.01, "C4": 0.02, "C5": 0.46, "C6": 0.61, "C7": 0.37, "C8": -0.03, "C9": 0.66, "C10": -0.02, "C11": -0.04, "C12": 0.02, "C13": -0.04}, "mean_basin_volumes_Å3": {"N": 10.9, "H": 6.5, "Pt": 21.2, "C": 9.7, "O": 14.3, "Cl": 31.8}}, "structure": {"cell": {"a": 7.055, "b": 8.403, "c": 10.127, "alpha": 83.53, "beta": 73.94, "gamma": 85.35}, "sites": [["N", "2i", 0.1209, 0.3828, 0.1777], ["N", "2i", 0.2819, 0.5376, 0.944], ["H", "2i", 0.0138, 0.3812, 0.3883], ["H", "2i", 0.0191, 0.0572, 0.7847], ["H", "2i", 0.0891, 0.8997, 0.5784], ["H", "2i", 0.1385, 0.0793, -0.0169], ["H", "2i", 0.2845, 0.3375, 0.8365], ["H", "2i", 0.274, 0.3718, 0.5502], ["H", "2i", 0.2865, 0.1626, 0.5919], ["H", "2i", 0.3672, 0.0009, 0.4043], ["H", "2i", 0.431, 0.5226, 0.6648], ["H", "2i", 0.488, 0.2759, 0.5897], ["H", "2i", 0.5129, 0.0327, 0.8439], ["Pt", "2i", 0.2179, 0.6051, 0.1288], ["C", "2i", 0.0152, 0.0677, 0.2041], ["C", "2i", 0.0353, 0.3107, 0.3016], ["C", "2i", 0.0209, 0.8468, 0.6816], ["C", "2i", 0.1039, 0.1428, 0.0746], ["C", "2i", 0.1546, 0.3005, 0.0627], ["C", "2i", 0.2459, 0.3902, 0.934], ["C", "2i", 0.3734, 0.6549, 0.843], ["C", "2i", 0.3728, 0.264, 0.5384], ["C", "2i", 0.3956, 0.7985, 0.8976], ["C", "2i", 0.4447, 0.6356, 0.7026], ["C", "2i", 0.4428, 0.0979, 0.3347], ["C", "2i", 0.4606, 0.2413, 0.3884], ["C", "2i", 0.4877, 0.9236, 0.8044], ["O", "2i", 0.3347, 0.8124, 0.0323], ["Cl", "2i", 0.1661, 0.6861, 0.3466]], "relaxed_in": "r²SCAN+rVV10", "starting_structure": "a measured one from the Crystallography Open Database"}, "ground_state": {"method": "r²SCAN+rVV10", "program": "our DFT code", "energy_above_hull_meV_per_atom": 228, "magnetic_order": "none"}, "notes_on_the_results": {"notes": ["The remaining notes are on the crystal's structure and ground state.", "In our tests on crystals of molecules, so narrow a gap in r²SCAN+rVV10 was typically 25 to 40% narrower than HSE06's."]}, "run_times": {"this_property": ["Our DFT code, r²SCAN+rVV10 single point with Bader charges (58 atoms, 72 k-points): 42 s on 16 vCPUs (AMD EPYC)."]}}